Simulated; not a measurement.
{"step": "Al(C2H5)3F* → Al(C2H5)3* + F*", "face": "D0₂₃-ZrAl₃(110)", "about": "Part of a network of reactions for the thermal atomic layer deposition of ZrAl3 on itself. The slab was cut from the crystal at rev-vdW-DF2's lattice (a = 4.007, c = 17.296 Å), and is 8.6 Å thick, with its lowest 57% of atoms held and Al outermost. In rev-vdW-DF2 it had the lowest surface energy of 26 endings of 5 low-index faces that aren't polar, each in its smallest cell, at chemical potentials midway between those of the film's equilibria with its two neighbouring solids. In rev-vdW-DF2's tests of this slab with Cl, CO and an adatom, a finer k-mesh than the energies' moved an energy of adsorption by up to 0.03 eV (1.9%), a wider cell (where the site was the same) by 0.01 eV (0.7%), and more held layers by 0.05 eV (3.6%), where the percentages are of those energies' mean size. The film is taken to be this form of the crystal, though it may grow in another, or be amorphous.", "method": "Plane-wave PAW DFT in our DFT code. rev-vdW-DF2 made the structures and vibrations, from starts that learned potentials proposed, and r²SCAN+rVV10, optB88-vdW and RPBE are single points on those structures. optB88-vdW is close kin to rev-vdW-DF2, so their agreement shows little, and RPBE has no dispersion, so it binds large fragments too weakly. A star marks what is adsorbed. Each fragment is alone in its cell on a clean face, where a film that grows is crowded and rough. Energies are electronic, with no zero-point energy unless they say so. The slab is Al66Zr18, with its lowest 48 atoms held, in a cell of 1.47 nm² by 27.5 Å, with a dipole correction. Its k-mesh is 2×2 shifted for structures and 3×3 shifted for energies, which are extrapolated from a Gaussian smearing of 0.2 eV. Each energy had a search for lower electronic states. rev-vdW-DF2's also tested for a magnet, and the other methods have spin only where it found one. Wavenumbers are with the slab held still, so by the reduced mass the stretch of a bond to one of its atoms is too low, by up to about half where that atom is much the lighter. Reactants and products are each at their lowest found, and apart, from runs that aren't among those timed here. For a metal complex that any cycle doses, a whole silane, H2, O2, O3 and N2O, that is only among the forms in which it lands from the gas. Atoms count as bonded within 1.22 times the sum of their covalent radii plus 0.1 Å, and hollows of different stacking aren't told apart.", "search": "The learned potential PET-MAD began 18 scans and 40 guesses with the bonds half made, and refined the lowest, which it also tried at 24 other places. Another learned potential climbed from 32 copies of the lowest tops. DFT tried 4 of the lowest paths, and a lower one may exist. Moves between sites and conformers are taken to be faster than the step. One calculator jumped between all these structures, which is the likely cause of any warning on its trajectory's energy.", "known_errors": ["Against 15 barriers of small molecules on Ru, Rh, Ir and NiAl, derived from measurements (three are those of functionals that match molecular beams, one of them RPBE), the mean absolute error was 0.41 eV (46% of the mean size) in rev-vdW-DF2, 0.50 (55%) in r²SCAN+rVV10, 0.35 (39%) in optB88-vdW and 0.16 (18%) in RPBE. On average rev-vdW-DF2 put the 7 from the gas 0.56 eV (77%) too low, the 5 splittings on the surface 0.29 eV (31%) too low and the 3 recombinations 0.28 eV (22%) too high. In rev-vdW-DF2, 29 differences between them of over 0.2 eV (0.87 on average) were 58% off, and 86% had the right sign. So rev-vdW-DF2 missed our pass mark (0.2 eV and 25%, with differences under 50% off and 85% right in sign). RPBE met it. Trends between faces are barely tested. No measured case had a halogen, a precursor or a large ligand, or was on Mo or a silicide.", "In all 26 whole reactions that were checked against tabulated enthalpies (of metal halides, carbonyls and RuO₄), all four methods put the way from the gaseous precursor to the film too far uphill, by a mean 1.6 to 1.9 eV a molecule (47% to 57% of the mean size). Their spread doesn't show this error, and how it's shared among the steps is unknown.", "A random 162 steps were searched again on PET-MAD alone, about three times as hard and from another seed. In rev-vdW-DF2 its top was over 0.1 eV lower (about 14% of a typical barrier) in 24, and that much higher in 11. Only 10 of the lower ones were converged saddles that lead to the products, and those were at most 0.5 eV lower.", "As a test of the program alone, VASP made r²SCAN+rVV10 single points on the same structures for 1099 steps of smaller fragments without spin. Its barriers differed from our DFT code's by a mean 0.004 eV (0.6% of their mean size), and by at most 0.03."], "outcome": "The top is a saddle that was converged on DFT's forces, with a negative curvature along its mode. DFT relaxations from its two sides gave the structures before and after it. Those could stop at 0.05 eV/Å, so either may be a shelf and no true minimum.", "top_above_the_reactants_eV": {"rev-vdW-DF2": 0.88, "r²SCAN+rVV10": 1.05, "optB88-vdW": 0.89, "RPBE": 0.9, "range": "0.17 eV, 18% of their mean size (0.17 eV without RPBE)"}, "reaction_energy_eV": {"rev-vdW-DF2": -0.05, "r²SCAN+rVV10": -0.09, "optB88-vdW": 0.15, "RPBE": 0.33, "range": "0.42 eV, 271% of their mean size (0.24 eV without RPBE)", "signs": "differ"}, "rates": {"about": "By transition-state theory, at kT/h over the highest in free energy of the top and the two sides, with no tunnelling, diffusion or count of equivalent paths. Where two fragments meet, a constant is per site, and is to be multiplied by both coverages. The adsorbate's atoms vibrate harmonically on a rigid slab, with imaginary modes and those under 50 cm⁻¹ raised to that, which understates the entropy of what is loosely bound.", "°C": [200, 300, 400], "forward": {"rev-vdW-DF2_zero_point_change_to_the_top_eV": -0.03, "rev-vdW-DF2_prefactor_over_the_top_at_300_°C_per_s": "2.4e+13", "log10_rate_constant_per_s": {"rev-vdW-DF2": [4.3, 5.9, 7.1], "r²SCAN+rVV10": [2.5, 4.4, 5.8], "optB88-vdW": [4.2, 5.8, 7.0], "RPBE": [4.1, 5.7, 6.9], "range": [1.8, 1.5, 1.3], "range_without_RPBE": [1.8, 1.5, 1.3]}}, "backward": {"rev-vdW-DF2_zero_point_change_to_the_top_eV": -0.02, "rev-vdW-DF2_prefactor_over_the_top_at_300_°C_per_s": "2.8e+14", "log10_rate_constant_per_s": {"rev-vdW-DF2": [4.8, 6.5, 7.7], "r²SCAN+rVV10": [2.5, 4.6, 6.1], "optB88-vdW": [6.7, 8.1, 9.1], "RPBE": [8.6, 9.7, 10.4], "range": [6.1, 5.1, 4.3], "range_without_RPBE": [4.2, 3.5, 3.0]}}}, "in_rev-vdW-DF2": {"apart": {"Al(C2H5)3F*": "C to 1 Al; F to 1 Al", "Al(C2H5)3*": "Al to 2 Al and 1 Zr; C to 1 Al (×2)", "F*": "F to 2 Al"}, "along_the_path": {"before": {"eV_against_the_top_on_the_structures_mesh": -0.71, "parting_Al1–F23_Å": 1.89, "bonded": "C to 1 Al; F to 1 Al"}, "top": {"eV_against_the_top_on_the_structures_mesh": 0.0, "parting_Al1–F23_Å": 3.18, "bonded": "F to 1 Al"}, "after": {"eV_against_the_top_on_the_structures_mesh": -0.73, "parting_Al1–F23_Å": 3.8, "bonded": "Al to 3 Al and 1 Zr; C to 1 Al; F to 2 Al"}}, "at_the_top": {"bonds_to_the_slab_Å": {"F23–Al(s)": [1.71]}, "own_bonds_Å": {"Al1–C2": 1.98, "C2–C5": 1.53, "Al1–C9": 1.99, "C9–C12": 1.54, "Al1–C16": 2.01, "C16–C19": 1.54}, "bader_charge_e": -1.06, "bader_charges_e": {"Al1": 2.17, "C2": -0.67, "C5": 0.03, "C9": -0.66, "C12": 0.03, "C16": -0.64, "C19": 0.03, "F23": -0.91}, "work_function_eV": {"clean": 4.21, "with_it": 4.36}, "largest_move_of_a_slab_atom_Å": 0.18, "wavenumbers_cm-1": "40i 27 42 46 48 58 61 74 77 86 108 116 122 158 193 201 207 242 271 305 464 527 530 586 596 618 665 868 876 892 899 926 938 976 979 999 1114 1164 1168 1200 1210 1211 1353 1358 1362 1381 1387 1395 1420 1426 1439 1445 1449 1452 2743 2857 2866 2867 2895 2901 2914 2924 2931 2936 2957 2965 2969 2977 2989", "structure_Å": "Al1 0.00 0.00 2.85; C2 0.85 -1.51 3.80; H3 1.94 -1.43 3.73; H4 0.61 -1.27 4.86; C5 0.39 -2.94 3.51; H6 0.77 -3.68 4.23; H7 0.75 -3.28 2.52; H8 -0.71 -3.04 3.49; C9 0.68 1.86 3.03; H10 1.34 1.88 3.91; H11 1.34 2.10 2.18; C12 -0.42 2.92 3.17; H13 -1.05 2.75 4.07; H14 -0.02 3.95 3.25; H15 -1.12 2.93 2.31; C16 -1.97 -0.19 2.50; H17 -2.29 0.73 1.94; H18 -2.13 -1.06 1.83; C19 -2.87 -0.33 3.74; H20 -3.94 -0.40 3.47; H21 -2.62 -1.24 4.31; H22 -2.76 0.53 4.42; F23 2.99 -0.12 1.76; Al(s) 2.57 -0.54 0.15"}}, "notes": ["Past the top further bonds part, to give Al(C2H5)2* + C2H5* + F*, so the path doesn't end at the equation's products, and any backward rate follows only from detailed balance."], "run_times": ["a search for a fragment's poses with the learned potential PET-MAD (107 atoms): 1,452 s on 16 vCPUs (Intel Xeon).", "a search for a step's saddles with the learned potential PET-MAD (107 atoms): 2,166 s on 16 vCPUs (Intel Xeon).", "rev-vdW-DF2 search for a saddle and its ends in our DFT code, with the learned potential PET-MAD choosing the steps, 2 runs (107 atoms): 941 to 2,793 s each on 16 vCPUs (Intel Xeon).", "rev-vdW-DF2 relaxation of a slab in our DFT code (84 atoms): 34 s on 16 vCPUs (Intel Xeon).", "rev-vdW-DF2 single point on a slab in our DFT code, with a search for lower electronic states, 3 runs (84 to 107 atoms): 20 to 343 s each on 16 vCPUs (AMD EPYC, Intel Xeon).", "r²SCAN+rVV10 single point on a slab in our DFT code, with a search for lower electronic states, 2 runs (84 to 107 atoms): 112 to 232 s each on 16 vCPUs (AMD EPYC, Intel Xeon).", "optB88-vdW single point on a slab in our DFT code, with a search for lower electronic states, 2 runs (84 to 107 atoms): 68 to 71 s each on 16 vCPUs (AMD EPYC).", "RPBE single point on a slab in our DFT code, with a search for lower electronic states, 2 runs (84 to 107 atoms): 30 to 40 s each on 16 vCPUs (AMD EPYC, Intel Xeon).", "searches for saddles and their ends with a learned potential, and not DFT (107 atoms): 40 s on one shared H100.", "rev-vdW-DF2 force constants of an adsorbate by finite differences in our DFT code, 4 runs (107 atoms): 376 to 1,739 s each on 16 vCPUs (AMD EPYC, Intel Xeon)."]}